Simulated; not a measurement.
{"formula": "Tl3PaPu2Se6", "space_group": "C2/m", "property": "Bader charges", "method": {"name": "r²SCAN+rVV10, with Bader's analysis of the density", "program": "our DFT code", "known_error": "In our tests on over 100 crystals, our DFT code's and VASP's mean charges of an element differed by 0.01 e in the median, and by about 0.3 e at most, in perchlorates, where our DFT code's match a calculation with all the electrons."}, "notes": ["A Bader charge is not an oxidation state: in a salt it's usually smaller, and in an alloy it also counts how the atoms share the space.", "Our own script averages the atoms' charges, and gives any maximum of the density on a bond between two like atoms of a non-metal or metalloid to those atoms.", "Electrons between the atoms, as in an electride, count as an atom's unless the density has a maximum there.", "The values leave out spin–orbit coupling.", "The remaining notes are on the crystal's structure and ground state.", "One compound that might be among its lowest competing phases, PaPu₂Se₅ (structure by analogy, space group Pnma, with 32 atoms in its primitive cell), went uncalculated, so the energy above the hull may be too low.", "Few compounds of Pa have been made, so a missing competing phase is likelier than usual.", "A partly filled 5f shell has several states in r²SCAN, and a calculation can end in one that is up to 0.1 eV per atom above the lowest, with another gap and another ranking of the magnetic orders.", "The ground state's moments on protactinium and plutonium are the spins alone, without the orbital moments that spin–orbit coupling brings. The real moments on protactinium and plutonium, and their order, may be quite different, or they may vanish.", "r²SCAN puts the filled 5f levels of protactinium and plutonium too high and the empty ones too low, which can close a gap, and then makes its magnetic order unreliable.", "r²SCAN+rVV10 can give a metal moments that are too large, or that the real one lacks, and can choose the wrong order."], "values": {"mean_charges_e": {"Tl": 0.55, "Pa": 2.04, "Pu": 1.6, "Se": -1.15}, "mean_basin_volumes_Å3": {"Tl": 31.4, "Pa": 21.8, "Pu": 22.5, "Se": 33.2}}, "structure": {"cell": {"a": 7.353, "b": 12.802, "c": 8.037, "beta": 107.91}, "sites": [["Tl", "2a", 0, 0, 0], ["Tl", "4g", 0, 0.3311, 0], ["Pa", "2d", 0, 0.5, 0.5], ["Pu", "4h", 0, 0.1665, 0.5], ["Se", "4i", 0.2451, 0, 0.7108], ["Se", "8j", 0.2314, 0.338, 0.7091]], "relaxed_in": "r²SCAN+rVV10", "starting_structure": "a calculated one from the Alexandria database"}, "ground_state": {"method": "r²SCAN+rVV10", "program": "our DFT code", "energy_above_hull_meV_per_atom": 23, "magnetic_order": "ferromagnetic"}, "run_times": {"this_property": ["Our DFT code, r²SCAN+rVV10 single point with Bader charges (12 atoms, 294 k-points, spin-polarised): 22 min on 16 vCPUs (Intel Xeon)."]}}